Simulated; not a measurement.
{"material": "amorphous Si₅₈Al₂₃Sc₁₉ oxide", "family": "silicate, aluminate and oxynitride glasses", "design": {"Al": 23, "Mg": 0, "Sr": 0, "La": 0, "Y": 0, "Sc": 19, "Ta": 0, "Ti": 0, "nitrogen": 0}, "nominal_atomic_percent": {"Si": 20.79, "Al": 8.24, "Sc": 6.81, "O": 64.16}, "method": "A learned potential (a NEP fitted to r²SCAN) cooled 16 melts of about 399 atoms from 3818 K at 7 K/ps in LAMMPS. Anions were kept from pairing in the melts, and any percentage of N in the name is of the anions. The densities and neighbours are the potential's, at 300 K, over the 16 that stayed amorphous. The mean coordination counts the anions around a cation, which lie within 2.4 Å of Al, 2.75 Å of Sc and 2.1 Å of Si. The neighbours are counted in the same way. The rest are means over small cells, which the potential quenched faster. r²SCAN in the DFT code relaxed the atoms without spin, in a cell whose volume the potential had set, and HSE06 was run on the result. A gap lies between a cell's highest filled and lowest empty levels at Γ, so tail and defect states count. The formation energy is from the elements' crystals and O₂ and N₂ molecules, with no correction. The quench is many orders of magnitude faster than any real melt's, and the glass has no hydrogen or pores, so a deposited film may be denser or lighter. This composition may crystallise or unmix when it is really melted.", "check_against_measurements": {"summary": "This method's density was compared with 56 measurements on bulk silicate, aluminate and oxynitride glasses, of which 23 were new after the potential's last refit. It was 4% low on average and 11% low at worst, in the only glass with Ta, and a change between two glasses was off by 3.7% (root mean square). Only one glass had Ti, and every one with nitrogen also had Mg, Sr, Sc, Y or La. The number density is the same quantity over the known mean mass, so it has the same errors. No deposited film was compared, and nor was any gap, formation energy or coordination number.", "properties": {"density": {"bar": "met", "least_change_taken_as_resolved": "8%"}, "number density": {"bar": "met", "least_change_taken_as_resolved": "8%"}}}, "density_g_per_cm3": {"mean": 2.551, "standard_error": 0.016}, "atoms_per_nm3": {"mean": 71.825, "standard_error": 0.452}, "mean_coordination": {"mean": 4.338, "standard_error": 0.01}, "formation_energy_ev_per_atom": {"mean": -3.083, "standard_error": 0.005}, "r2scan_gap_ev": {"mean": 4.143, "standard_error": 0.199}, "hse06_gap_ev": {"mean": 5.491, "standard_error": 0.181}, "each_glass_density_g_per_cm3": [2.594, 2.484, 2.628, 2.561, 2.535, 2.474, 2.592, 2.671, 2.493, 2.574, 2.631, 2.503, 2.516, 2.553, 2.431, 2.573], "neighbours": {"Al": {"O": {"number": 4.175, "distance_angstrom": 1.791}}, "Sc": {"O": {"number": 5.565, "distance_angstrom": 2.163}}, "Si": {"O": {"number": 4.002, "distance_angstrom": 1.629}}}, "small_cells": {"asked": 6, "relaxed": 6, "with_hse06": 6, "whose_relaxation_ended_early": 0, "with_crystalline_order": 0}, "run_times": ["a learned potential's quench at 7 K/ps in LAMMPS, 4 melts to a run, 4 runs (399 atoms): 3,148 to 3,287 s each on 4 vCPUs (Intel Xeon).", "a learned potential's quench of 6 small cells in LAMMPS (81 atoms): 222 s on 4 vCPUs (AMD EPYC).", "r²SCAN relaxation, 6 runs (78 to 81 atoms): 17 to 53 s each on 16 vCPUs (AMD EPYC).", "r²SCAN single point, 6 runs (78 to 81 atoms): 5 to 11 s each on 16 vCPUs (AMD EPYC, Intel Xeon).", "HSE06 single point, 6 runs (78 to 81 atoms): 13 to 21 s each on 16 vCPUs (AMD EPYC, Intel Xeon)."]}